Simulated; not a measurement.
{"film": "amorphous In–Zn oxide (In:Zn = 1:5)", "defect": "one added H", "series": "Added H atoms in amorphous In–Zn oxide (In:Zn = 1:5), from site to site", "method": "Plane-wave PAW DFT in our DFT code, at the one k-point (¼, ¼, ¼) and at the film's own fixed lattice. r²SCAN found the structures, with the middle of a smooth cutoff at 330 eV in the searches and then at 540 eV. HSE06, DD-PBE0 and HISS are single points at those structures, at 510 eV. DD-PBE0 has 1/ε∞ = 0.253 of exact exchange, by the film's calculated ε∞, and HISS is a double range-separated hybrid. An even number of electrons was relaxed without spin, and then tested for a lower magnetic state in r²SCAN, but in the hybrids only at saddles with a narrow gap. \"HSE06, relaxed\" is no single point, but has each structure converged again in HSE06. At each charge DFT relaxed starting structures about the site, and for a full shell that stayed there a learned potential proposed more. The lowest form at the site was taken, which needn't be the lowest in the cell. Where hops were searched, it then settled, step by step, into any lower minimum that it reaches with its electrons kept, either over less than 0.2 eV or, if that minimum is no hop away, by a way no higher than its lowest hop. Values are for the settled form unless they say otherwise. H was searched throughout one sphere, of radius 3.5 Å about an O, so its forms lie at different places. At +1 it's a hydroxyl. At −1 it was searched as H⁻ on metal, and separately as a hydroxyl beside two electrons that metals trap within 4.2 Å of the H, and a level takes the lower of those in each method unless it says otherwise. That second search mostly began by drawing two metals together as the O between them made way. It had no learned potential, hops or settling, so how fast its form arises is unknown, and charge 0 wasn't started from it. A formation energy has the Fermi level at the conduction edge, counts O from ½O₂ and H from ½H₂ at rest, and has Kumagai and Oba's correction for a charge's images. A level (q/q′) is the Fermi level at which those charges tie. Levels are counted from the same method's conduction edge in the perfect cell, with its atoms at rest, so a negative one is in the gap and a positive one in the band. That edge is at Γ, from a 2×2×2 mesh. Electrons that spread over more than a quarter of the atoms are the band's, and give no value. Atoms' shares and charges, lengths and harmonic wavenumbers are r²SCAN's. A free energy adds the ideal gas and three modes for each atom that comes or goes, and no other change in the film's vibrations or edges. To see whether the glass itself had relaxed, each full shell's form was undone, with any missing O put back in the best of up to 25 holes. A form one hop away wasn't, and may include such a gain. It's the end of one of the lowest few hops, and others may end lower. In, Ga and Zn count as bonded to O within 2.65, 2.35 and 2.5 Å, and to H within 2.45, 2.2 and 2.25. A bond to O is broken or made if it passes that by 0.15 Å on both sides. Coordinates are in Å from the O, the vacant site, the H or the middle of two H.", "film's_making": "The film is modelled by 6 cubic, periodic and stoichiometric cells of 150 atoms, with no surface and no hydrogen of their own. A learned potential cooled each from a melt, at 30 K/ps from 1,900 to 700 K, at no pressure. Most compositions were cooled more slowly, but those like this one then tend to crystallise. 2 more of this film's cells were dropped for beginning to crystallise. r²SCAN relaxed the cells to zero pressure, though a cube keeps a shear stress of about 1 GPa, and aged them: it put a vacancy (neutral, and +2) or a proton at each O, or a hydride beside each metal atom, relaxed, undid that and relaxed again, and kept any form that was over 0.04 eV lower with no O–O or metal–metal bond. A wider search can still find lower ones. A sputtered or ALD film isn't made so, and its structure may differ.", "known_errors": "At 34 sites r²SCAN's search was repeated with twice the effort and another seed. Of their 60 forms, 49 kept their energy within 0.05 eV. Seven came out lower, by up to 0.4 eV (about 30% of r²SCAN's gap), and four higher, by up to 0.75. Forms in five compositions were relaxed again in cells eight times as large, in r²SCAN at the lower cutoff and with no new search. Some bare vacancies then gave their electrons to the band, and fell by 0.4 to 1.5 eV (30% of r²SCAN's gap or more), so the small cell can hold forms that a film wouldn't. They were all three neutral ones whose filled level lay within 0.3 eV of the conduction edge, three of 13 from there to 0.7, and seven of nine at +1 within 0.6, but none of 13 deeper forms. With electrons kept at the defect, 39 levels moved by 0.05 eV (root mean square; 4% of that gap), and 81 formation energies by 0.06, but 20 others, in which more than five atoms move over 0.5 Å, by 0.18 (15%). At the same structures, 16 r²SCAN levels differed in VASP by 0.04 eV, and 40 formation energies by 0.07 (root mean squares; 3 and 5% of the gap). From each method's conduction edge, 29 levels lay on average 0.57 eV higher in r²SCAN than in the RPA with G₀W₀'s edge, and 0.40 higher in HSE06 (19 and 14% of G₀W₀'s gap). DD-PBE0's and HISS's differed from the RPA's by 2 and 5% of it (root mean squares), though their gaps are 17% wider. Those tests were made before the hydroxyl was searched at −1. With about twice the starts its energy stayed within 0.05 eV at 17 of 24 sites, fell at six, by up to 0.3 eV (about 25% of r²SCAN's gap), and rose at one, by 0.4. A site then also starts from the whole cell's other minima, which lowered about one in eight, by a median of 0.3 eV and up to 1.2. Others may be missed by as much. In cells eight times as large, 20 forms with two electrons trapped beside one H were relaxed again too. Five of the nine whose filled level lay over r²SCAN's conduction edge or within 0.3 eV of it gave them to the band, but none of 11 deeper ones. With their electrons kept, their levels moved by 0.05 eV (root mean square; 3% of r²SCAN's gap). With the hydroxyl, 13 r²SCAN levels differed in VASP by 0.02 eV (2% of the gap), and 11 lay on average 0.57 eV over the RPA's, HSE06's 0.36 over, DD-PBE0's 0.04 under and HISS's 0.06 over (19, 12, 1 and 2% of G₀W₀'s gap). The correction for images puts its whole charge at the H, which by a model of two point charges lowers its level by about 0.02 eV.", "lab_check": "We found no measured thermodynamic level or formation energy of this defect in an amorphous film, so those and their trends with composition are unchecked. r²SCAN and HSE06 make H a shallow donor in crystalline ZnO, In₂O₃ and β-Ga₂O₃, as H or muonium is observed to be, while DD-PBE0 and HISS put its (+1/−1) level 0.3 eV under β-Ga₂O₃'s conduction edge. In dense amorphous InGaZnO₄ each method makes the lowest H⁺ stabler than the lowest H⁻ up to the conduction edge, in all eight cells, and in HSE06 no neutral atom was stable at any of 58 sites, as measured carriers and muons imply. A hydroxyl beside two trapped electrons, which was searched after that check, is stabler than the cell's lowest H⁺ at the edge in one of them in DD-PBE0 and HISS, and in none in r²SCAN or HSE06. With no bar set, H⁻'s filled level there (at the 50 or so sites where it stood out from the valence band) was on average 27% shallower in HSE06 than a measured state that grows with H but may be OH's, and 3 to 6% deeper in HISS and DD-PBE0. Five of hydrogen's harmonic wavenumbers in crystalline ZnO and In₂O₃ were 5.3% from measured ones in r²SCAN (root mean square, with the stretches' anharmonicity taken out), which just misses our bar of 5%. HSE06's gap of amorphous InGaZnO₄ is 21% under measured ones, and DD-PBE0's and HISS's are 8 to 9% over.", "cell": {"atoms": "In12 Zn60 O78", "side_Å": 12.31, "film's_density_g/cm³": 5.92}, "site": "cell 1, site 129, an O that was chosen at random, apart from its cell's others", "cell's_gap_eV": {"r²SCAN": 0.92, "HSE06": 2.04, "DD-PBE0": 2.76, "HISS": 2.92, "HSE06, relaxed": 2.07}, "calculated_static_permittivity_in_the_correction": 12.1, "charges": [{"charge": "+1", "starting_structures": "50, of which 6 went to another place or bonding", "hydrogen_is": "a hydroxyl", "hydrogen": [{"nearest_O_Å": 0.977, "next_O_Å": 1.93, "between_those_O_Å": 2.85, "nearest_O's_metals": "Zn at 1.99 Å (4 O), Zn at 2.00 Å (4 O), Zn at 2.08 Å (4 O)", "Bader_charge_e": 0.59}], "from_the_chosen_site_Å": 2.13, "film's_change": {"furthest_move": "O by 0.18 Å"}, "atoms_within_3.5_Å_xyz": "H 0.00 0.00 0.00; O -0.53 0.66 0.49; O 1.28 -0.63 -1.30; Zn 0.55 1.29 2.03; Zn -0.24 -0.03 -2.51; Zn -1.00 2.18 -0.85; Zn -2.33 0.01 1.09; Zn 2.69 0.28 0.00; O -1.95 0.86 -1.94; Zn 1.04 -2.56 -0.89; O 2.30 1.65 1.30; O 0.86 -0.33 3.02; O -2.51 -1.95 1.22; O 1.00 -3.11 1.06; Zn -1.01 -3.11 1.09; Zn 1.89 -1.88 2.25", "H's_wavenumbers_cm⁻¹": [3480, 955, 856], "formation_energy_eV": {"r²SCAN": -1.25, "HSE06": -1.09, "DD-PBE0": -0.78, "HISS": -0.84, "HSE06, relaxed": -1.07}, "of_which_the_images'_correction_in_r²SCAN_eV": 0.13, "to_add_for_a_free_energy_eV": {"for its H, against 0.05 bar of H₂": {"100 °C": 0.45, "250 °C": 0.57}}}, {"charge": "0", "searched_without": "any start from the hydroxyl beside trapped electrons, which with one electron may be a form too, and the lowest", "starting_structures": "2, of which 1 trapped their charge elsewhere in the film and 1 gave electrons to the conduction band", "no_form": "r²SCAN found none here, and the hybrids weren't tried."}, {"charge": "−1", "searched_as": "H⁻ on metal", "starting_structures": "45, of which 5 went to another place or bonding and 3 gave electrons to the conduction band", "hydrogen_is": "H on metal", "hydrogen": [{"nearest_O_Å": 2.564, "its_metals": "Zn at 1.62 Å (4 O), In at 2.07 Å (5 O)", "Bader_charge_e": -0.42}], "from_the_chosen_site_Å": 3.28, "film's_change": {"furthest_move": "O by 0.49 Å"}, "atoms_within_3.5_Å_xyz": "H 0.00 0.00 0.00; Zn 1.35 -0.37 -0.82; In -1.34 0.98 -1.25; O 0.59 1.19 -2.19; O -1.95 -1.13 -1.31; O 1.72 -1.51 1.27; Zn 1.94 0.41 1.74; O -2.28 1.23 0.84; O 2.71 1.07 -0.12; O 0.78 1.81 2.42; Zn 1.57 2.50 -1.16; Zn -1.11 2.25 2.03; O -0.88 -2.87 1.29; Zn -2.50 -2.23 0.29; Zn 0.35 -1.96 2.71; Zn 0.80 -3.30 0.35; Zn -0.81 -2.24 -2.46", "H's_wavenumbers_cm⁻¹": [1509, 987, 542], "highest_filled_Kohn–Sham_level_with_over_8%_on_H,_where_near_or_over_the_valence_edge_eV": {"HSE06": -1.92, "DD-PBE0": -2.63, "HISS": -2.74, "HSE06, relaxed": -1.95}, "formation_energy_eV": {"r²SCAN": 0.99, "HSE06": 0.83, "DD-PBE0": 0.5, "HISS": 0.42, "HSE06, relaxed": 0.8}, "of_which_the_images'_correction_in_r²SCAN_eV": 0.13, "to_add_for_a_free_energy_eV": {"for its H, against 0.05 bar of H₂": {"100 °C": 0.3, "250 °C": 0.42}}}, {"charge": "−1", "searched_as": "a hydroxyl beside two trapped electrons", "starting_structures": "84, of which 54 gave electrons to the conduction band and 3 went to another place or bonding, but the structure given came from the searches for H⁻ and its hops", "hydrogen_is": "a hydroxyl", "hydrogen": [{"nearest_O_Å": 0.977, "next_O_Å": 2.88, "between_those_O_Å": 3.52, "nearest_O's_metals": "Zn at 2.01 Å (4 O), Zn at 2.03 Å (4 O), Zn at 2.10 Å (4 O)", "Bader_charge_e": 0.51}], "trapped_electrons": {"of_the_highest_filled_level": "Zn with 3 O has 15% (and gains 0.44 e), In with 3 O has 13% (and gains 0.65 e)", "closest_of_those_metals": "Zn–In at 2.75 Å, against 3.42 in the perfect film"}, "from_the_chosen_site_Å": 2.98, "film's_change": {"furthest_move": "O by 1.39 Å", "move_over_0.5_Å": "2 O, 2 Zn and 1 In", "bonds_broken": "1 In–O and 3 Zn–O", "bonds_made": "1 Zn–O"}, "atoms_within_3.5_Å_xyz": "H 0.00 0.00 0.00; O -0.61 -0.67 -0.37; In 0.46 2.19 -0.58; Zn 0.60 -1.55 -1.72; Zn -1.25 -1.59 1.42; Zn 2.47 0.52 0.29; Zn -1.92 0.10 -1.71; O -0.84 2.12 1.76; O -1.02 1.83 -2.19; O 0.53 -2.09 2.14; O 0.91 -0.24 -3.11; O 2.00 -2.49 -0.81; O -2.91 -0.50 1.58; Zn -1.79 0.78 2.77", "H's_wavenumbers_cm⁻¹": [3418, 900, 749], "trapped_electrons'_Kohn–Sham_level_eV": {"r²SCAN": -0.4, "HSE06": -1.08, "DD-PBE0": -1.76, "HISS": -1.63, "HSE06, relaxed": -1.11}, "formation_energy_eV": {"r²SCAN": 1.11, "HSE06": 0.89, "DD-PBE0": 0.57, "HISS": 0.63, "HSE06, relaxed": 0.85}, "of_which_the_images'_correction_in_r²SCAN_eV": 0.12, "to_add_for_a_free_energy_eV": {"for its H, against 0.05 bar of H₂": {"100 °C": 0.43}}, "relaxed_at_+1,_in_r²SCAN_at_the_lower_cutoff": {"over_the_form_given_at_+1_eV": 0.68, "film's_furthest_atom_from_its_first_place_Å": 0.9}}], "level_(+1/−1)_from_the_conduction_edge_eV": {"r²SCAN": 1.12, "HSE06": 0.96, "DD-PBE0": 0.64, "HISS": 0.63, "HSE06, relaxed": 0.93}, "that_level_with_each_form_at_−1_eV": {"searched as H⁻ on metal": {"r²SCAN": 1.12, "HSE06": 0.96, "DD-PBE0": 0.64, "HISS": 0.63, "HSE06, relaxed": 0.93}, "searched as a hydroxyl beside two trapped electrons": {"r²SCAN": 1.18, "HSE06": 0.99, "DD-PBE0": 0.67, "HISS": 0.74, "HSE06, relaxed": 0.96}}, "stable_charge_at_the_conduction_edge,_before_any_hop": {"r²SCAN": "+1", "HSE06": "+1", "DD-PBE0": "+1", "HISS": "+1", "HSE06, relaxed": "+1"}, "those_methods_agree_on_it": true, "note_on_the_runs": "A run of rough relaxations has up to four, with the time of all and the steps of the longest.", "run_times": ["rough r²SCAN relaxations of a search, in our DFT code, 52 runs (150 to 151 atoms): 107 to 1,642 s each on 4 vCPUs (AMD EPYC, Intel Xeon).", "relaxations with a learned potential, and not DFT, 2 runs (151 atoms): 5 s each on one shared H100.", "r²SCAN relaxation and single point, in our DFT code, 3 runs (151 atoms): 246 to 321 s each on 8 vCPUs (Intel Xeon).", "single points in HSE06, DD-PBE0, HISS, with the search for lower states, in our DFT code, 2 runs (151 atoms): 43 to 49 s each on one H100.", "HSE06 relaxation and single point, in our DFT code, 2 runs (151 atoms): 25 to 30 s each on one H100.", "r²SCAN force constants by finite differences, in our DFT code, 3 runs (151 atoms): 146 to 488 s each on 8 vCPUs (AMD EPYC, Intel Xeon).", "the molecule H₂ in each method, in our DFT code (2 atoms): 64 s on one H200.", "single points in HSE06, DD-PBE0, HISS, with the search for lower states, in our DFT code (151 atoms): 573 s on 16 vCPUs (AMD EPYC).", "HSE06 relaxation and single point, in our DFT code (151 atoms): 518 s on 16 vCPUs (Intel Xeon).", "rough r²SCAN relaxations of a search, in our DFT code (150 atoms): 7 s on one H200.", "r²SCAN relaxation and single point, in our DFT code (150 atoms): 10 s on one H200.", "single points in HSE06, DD-PBE0, HISS, with the search for lower states, in our DFT code (150 atoms): 33 s on one H200.", "HSE06 relaxation and single point, in our DFT code (150 atoms): 16 s on one H200.", "single points in r²SCAN, HSE06, DD-PBE0, HISS, with the search for lower states, in our DFT code (150 atoms): 91 s on one H200.", "single points in HSE06, with the search for lower states, in our DFT code (150 atoms): 30 s on one H200."]}